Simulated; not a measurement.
{"formula": "Y2CoZn", "space_group": "P2_1/m", "property": "altermagnetism and spin splitting", "method": {"name": "r²SCAN", "program": "dft", "known_error": "Its classing of a given order agreed with a second analysis for all 137 antiferromagnets in our tests, so it is as sure as the calculated order and structure."}, "notes": ["The remaining notes are on the crystal's structure and ground state.", "r²SCAN puts the magnetic metals Cr, Fe and Co too low in energy beside many of their compounds, so one that has been made can seem unstable, most of all where that element is among its competing phases.", "r²SCAN can give a metal moments that are too large, or that the real one lacks, and can choose the wrong order."], "caution": "The crystal's structure or ground state is in some doubt; see the notes after the results.", "values": {"is_altermagnet": false, "largest_spin_moment_within_a_sphere_μB": 1.33}, "structure": {"cell": {"a": 5.833, "b": 4.079, "c": 7.892, "beta": 110.7}, "sites": [["Y", "2e", 0.2111, 0.25, 0.4387], ["Y", "2e", 0.2213, 0.25, 0.9178], ["Co", "2e", 0.6274, 0.25, 0.2812], ["Zn", "2e", 0.6412, 0.25, 0.7834]], "relaxed_in": "r²SCAN", "starting_structure": "a calculated one from the Alexandria database"}, "ground_state": {"method": "r²SCAN", "program": "dft", "energy_above_hull_meV_per_atom": 82, "magnetic_order": "antiferromagnetic"}, "notes_on_the_results": {"notes": ["In the calculated order, spins are parallel out to 4.08 Å, and opposed in all of the Co–Co pairs at 4.63 Å and in all at 4.68 Å. The real crystal's pattern can be another.", "It isn't an altermagnet, since an inversion takes one spin's atoms to the other's, which makes the two spins' bands the same at every k-point. None of the orders that were searched is one.", "The remaining notes are on the crystal's structure and ground state.", "Another structure of this formula, one built by analogy in space group Fm-3m, lies 58 meV per atom below the crystal."]}}